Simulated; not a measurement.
{"formula": "Rb2AgPS4", "space_group": "P-1", "property": "Seebeck coefficient against doping and temperature", "of": {"carriers": "holes"}, "method": {"name": "Boltzmann equation at a constant relaxation time, on HSE06's bands with spin–orbit coupling, as our own script fitted them to its levels and r²SCAN's", "program": "The DFT code and BoltzTraP2 26.3.1", "known_error": "In our only tests with gaps over 1 eV in r²SCAN, on three oxides and TiCoSb, whose gaps reach 2.2 eV, it fell short of all 14 measured coefficients, typically by a third. Our checks add no k-points between the lines that a note describes, so a value can occasionally be off by several times what they show, above all where many bands cross near an edge, as in a supercell."}, "notes": ["Each mass is that of one parabolic band with as many holes and the same conductivity or Seebeck coefficient.", "The values without an axis are for grains of all orientations side by side. In so low a symmetry the axes are the conductivity's principal ones, which are found anew at each doping and temperature.", "While one sign of carrier conducts, the coefficient depends on how the relaxation time changes with energy, and not on its length. The second set of values has scattering in proportion to the density of states, which in doped crystals missed measurements by more, nearly always falling short, and sometimes had the wrong sign.", "The highest power factor is sought among the dopings of 10¹⁷ to 10²¹ per cm³ that give the coefficient the carriers' own sign, and leave the Fermi level within 0.5 eV of the gap.", "Doping only moves the Fermi level in the static crystal's bands, which is crude at 10²¹ per cm³. Phonon drag and polarons are left out, and whether the crystal can be so doped or so heated isn't calculated.", "The remaining notes are on the crystal's structure and ground state.", "r²SCAN+rVV10 puts Cu's and Ag's filled d levels too high, so such a compound's gap is typically 0.6 to 1.1 eV too narrow, and can close."], "values": {"net_doping_per_cm3": [1e+18, 1e+19, 1e+20, 1e+21], "seebeck_coefficient_microvolt_per_K": {"300 K": [658, 461, 271, 105], "600 K": [745, 547, 349, 157], "900 K": [780, 582, 384, 186]}, "seebeck_coefficient_with_scattering_by_density_of_states_microvolt_per_K": {"300 K": [550, 353, 167, 50], "600 K": [676, 478, 284, 114], "900 K": [739, 540, 344, 159]}, "seebeck_coefficient_by_axis_microvolt_per_K": {"best conducting": {"300 K": [650, 453, 263, 102], "600 K": [740, 542, 344, 152], "900 K": [776, 578, 380, 183]}, "second": {"300 K": [697, 499, 304, 118], "600 K": [763, 565, 367, 173], "900 K": [794, 595, 397, 198]}, "third": {"300 K": [622, 425, 235, 79], "600 K": [715, 516, 319, 130], "900 K": [756, 557, 359, 163]}}, "conductivity_over_relaxation_time_1e18_per_ohm_m_s": {"300 K": [0.012, 0.12, 1.1, 8.1], "600 K": [0.0072, 0.072, 0.71, 6.0], "900 K": [0.0053, 0.053, 0.53, 4.7]}, "conductivity_over_relaxation_time_by_axis_1e18_per_ohm_m_s": {"best conducting": {"300 K": [0.022, 0.22, 2.1, 15], "600 K": [0.013, 0.13, 1.3, 11], "900 K": [0.0095, 0.095, 0.93, 8.2]}, "second": {"300 K": [0.0087, 0.087, 0.86, 7.4], "600 K": [0.0066, 0.066, 0.65, 5.9], "900 K": [0.0053, 0.053, 0.52, 4.8]}, "third": {"300 K": [0.0043, 0.042, 0.38, 2.1], "600 K": [0.002, 0.02, 0.19, 1.4], "900 K": [0.0013, 0.013, 0.13, 1.0]}}, "fermi_level_below_the_valence_band_top_eV": {"300 K": [-0.13, -0.07, -0.01, 0.07], "600 K": [-0.33, -0.21, -0.09, 0.04], "900 K": [-0.56, -0.38, -0.2, 0.0]}, "conductivity_mass_in_electron_masses": {"300 K": [2.4, 2.4, 2.5, 3.5], "600 K": [3.9, 3.9, 4.0, 4.7], "900 K": [5.3, 5.3, 5.3, 6.0]}, "seebeck_mass_in_electron_masses": {"300 K": [3.6, 3.6, 3.7, 3.8], "600 K": [3.5, 3.5, 3.5, 3.3], "900 K": [3.1, 3.1, 3.1, 2.8]}, "highest_power_factor_over_relaxation_time_1e10_W_per_m_K2_s": {"300 K": 11, "600 K": 15, "900 K": 16}, "doping_at_that_power_factor_per_cm3": {"300 K": 4e+20, "600 K": 7e+20, "900 K": 9e+20}, "seebeck_coefficient_at_that_power_factor_microvolt_per_K": {"300 K": 166, "600 K": 186, "900 K": 193}, "gap_of_these_bands_eV": 3.44}, "structure": {"cell": {"a": 6.608, "b": 6.846, "c": 10.895, "alpha": 95.13, "beta": 107.68, "gamma": 111.35}, "sites": [["Rb", "2i", 0.0587, 0.0204, 0.3102], ["Rb", "2i", 0.3487, 0.7309, 0.1023], ["Ag", "2i", 0.2845, 0.5911, 0.4147], ["P", "2i", 0.3668, 0.6441, 0.7338], ["S", "2i", 0.0732, 0.5599, 0.7841], ["S", "2i", 0.3419, 0.3689, 0.6233], ["S", "2i", 0.3439, 0.2305, 0.0989], ["S", "2i", 0.374, 0.8687, 0.62]], "relaxed_in": "r²SCAN+rVV10", "starting_structure": "a calculated one from the Materials Project"}, "ground_state": {"method": "r²SCAN+rVV10", "program": "dft", "energy_above_hull_meV_per_atom": 0, "magnetic_order": "none"}, "notes_on_the_results": {"notes": ["The bands are r²SCAN's, corrected by a fit to HSE06's own levels at 37 k-points. Near the edges the fit misses a point that is left out of it by about 3 meV, on average.", "The bands have a gap of 3.44 eV, against a gap of 2.71 eV in r²SCAN with spin–orbit coupling.", "Within 0.3 eV of their top, the valence bands have maxima at the zone-boundary point k = (0, 0, 0.5) (one valley), at the zone-boundary point k = (0.5, 0, −0.5) (one valley, 0.03 eV lower), at a point near k = (−0.47, 0.07, 0.72) (2 valleys, 0.13 eV lower), at the zone-boundary point k = (0.5, 0, 0) (one valley, 0.20 eV lower) and further off at other points. Here k is in the reciprocal axes of the conventional cell. Valleys with a barrier of under 15 meV between them count as one. Where two bands cross, the interpolation can make the crossing look like a valley.", "The sums count the calculated bands' states within 1.2 eV of the band edges, with BoltzTraP2's limit on the Fermi function's argument (fd._FD_XMAX) set to 60. For the second set, our script finds the mean squared velocity at each energy in bins of 0.005 meV, on up to eight randomly shifted k-meshes.", "BoltzTraP2 interpolated the bands from 681 k-points that symmetry leaves distinct, and misses further points near the edges by about 1 meV. The crystal's lattice planes lie up to 10.1 Å apart, so each k-point near a band edge was put on a line of 12 across the zone, at right angles to those planes. As a check, the sums were repeated with lines of half as many, and with a Fourier series that is smoother from one line to the next, each time with other random shifts. That changes the given tables of Seebeck coefficients and conductivities by 2% or less, with a coefficient's size taken as at least 86 μV/K and at most 500."]}, "run_times": {"this_property": ["r²SCAN single point (16 atoms, 24 k-points): 20 s on 4 vCPUs (AMD EPYC).", "r²SCAN single point (16 atoms, 90 k-points): 12 s on 16 vCPUs (AMD EPYC).", "r²SCAN single point with band energies, 2 runs (16 atoms, 24 k-points): 9 s (bands at 52 k-points) and 20 s (bands at 107 k-points) on 16 vCPUs (AMD EPYC).", "r²SCAN single point with band energies (16 atoms, 24 k-points, bands at 15 k-points): 41 s on 4 vCPUs (AMD EPYC).", "r²SCAN+SOC single point with band energies, 6 runs (16 atoms, 24 k-points): from 23 s (bands at 7 k-points) to 2.3 min (bands at 98 k-points) on 16 vCPUs (Intel Xeon), summing to 7.0 min.", "Gaussian-process model of a hybrid's correction to the bands, 3 runs: 1 to 2 s each on 4 vCPUs (AMD EPYC), summing to 5 s.", "HSE06+SOC single point with band energies, 2 runs (16 atoms, 12 k-points, light settings): 1.9 min (bands at 12 k-points) and 2.4 min (bands at 18 k-points) on 32 vCPUs (Intel Xeon).", "r²SCAN+SOC single point with band energies, 4 runs (16 atoms, 24 k-points): from 49 s (bands at 93 k-points) to 2.1 min (bands at 94 k-points) on 16 vCPUs (Intel Xeon), summing to 5.6 min.", "BoltzTraP2, band interpolation and Boltzmann transport, 3 runs (16 atoms, 14 bands): from 15 s (456 irreducible k-points) to 23 s (681 irreducible k-points) on 4 vCPUs (Intel Xeon), summing to 59 s.", "BoltzTraP2, band interpolation and search for valleys (16 atoms, 14 bands, 312 irreducible k-points): 4 s on 4 vCPUs (Intel Xeon).", "Together these used 6.0 vCPU-hours."]}}